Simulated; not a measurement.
{"formula": "LiTaO3", "space_group": "Pnma", "property": "dielectric response", "method": {"name": "r²SCAN perturbation theory, at 0 K", "program": "dft", "known_error": "In our tests against measurements, in r²SCAN, electronic permittivities under 5, in transition metals' compounds, were typically 10% off (4 crystals)."}, "notes": ["The indices and the reflectance, at normal incidence, hold well below the gap and above the vibrations, and the polarisability is by Clausius and Mossotti's relation. A single permittivity is a mean over directions, and the single index and the reflectance follow from the mean electronic permittivity. The principal indices are listed lowest first, and the birefringence is their spread.", "Tensors have x along a and y in the plane of a and b, and a Born tensor is that of the atom at its site's listed position, with a row for each direction of the field. An element's sites are numbered in the structure's order.", "The listed frequencies are harmonic, at Γ and transverse, with each degenerate set given once, and a negative one is imaginary. Stability away from Γ wasn't calculated.", "The values leave out spin–orbit coupling.", "The remaining notes are on the crystal's structure and ground state.", "In a wide-gap oxide of Ti, V, Nb, Ta, Mo or W, the gap in r²SCAN is typically 0 to 15% below the measured edge of absorption, by our tests."], "structure": {"cell": {"a": 5.076, "b": 8.498, "c": 4.701}, "sites": [["Li", "4a", 0, 0, 0], ["Ta", "4c", 0.0565, 0.25, 0.4431], ["O", "4c", 0.3918, 0.25, 0.6924], ["O", "8d", 0.2022, 0.6023, 0.7068]], "relaxed_in": "r²SCAN", "starting_structure": "a calculated one from the Materials Project"}, "values": {"static_permittivity": null, "electronic_permittivity": 4.56, "ionic_permittivity": null, "refractive_index": 2.14, "principal_refractive_indices": [1.877, 2.178, 2.329], "birefringence": 0.451, "reflectance_below_the_gap": 0.131, "electronic_polarisability_Å3_per_formula_unit": 6.57, "static_permittivity_tensor": null, "electronic_permittivity_tensor": [[5.42, 0, 0], [0, 3.52, 0], [0, 0, 4.74]], "born_charges_e": [{"site": "Li", "mean": 1.11, "tensor": [[1.01, 0.04, 0.12], [0.04, 1.34, 0.31], [0.06, -0.05, 0.99]]}, {"site": "Ta", "mean": 6.09, "tensor": [[8.13, 0, -0.86], [0, 3.46, 0], [0.5, 0, 6.68]]}, {"site": "O1", "mean": -2.66, "tensor": [[-3.09, 0, -1.93], [0, -1.03, 0], [-1.56, 0, -3.85]]}, {"site": "O2", "mean": -2.27, "tensor": [[-3.02, 0.16, -1.01], [0.23, -1.88, 0.01], [-0.81, -0.04, -1.91]]}], "infrared_active_frequencies_cm-1": [50, 161, 183, 202, 227, 244, 263, 305, 320, 362, 363, 412, 434, 438, 442, 508, 547, 554, 579, 582, 603, 628, 663, 728, 830], "permittivity_that_each_adds": null, "other_optical_frequencies_cm-1": [-46, 68, 83, 90, 152, 153, 196, 223, 252, 257, 263, 268, 323, 328, 332, 344, 371, 417, 417, 425, 448, 456, 532, 564, 573, 624, 632, 645, 647, 662, 686, 828], "highest_polar_longitudinal_frequency_cm-1": 897}, "measured": ["Measured on LiTaO3 (R3c): electronic permittivity 4.73 (single crystal, at 500 nm, in the basal plane, square of index near 500 nm, not long-wavelength limit).", "Measured on LiTaO3 (R3c): electronic permittivity 4.75 (single crystal, at 500 nm, along c, square of index near 500 nm, not long-wavelength limit).", "Measured on LiTaO3 (R3c): refractive index 2.175 (single crystal, at 589 nm).", "Measured on LiTaO3 (R3c): size of the birefringence 0.006 (single crystal, at 589 nm)."], "ground_state": {"method": "r²SCAN", "program": "dft", "energy_above_hull_meV_per_atom": 111, "magnetic_order": "none"}, "notes_on_the_results": {"notes": ["The static permittivity is too unsure to count as a result. A vibration at Γ is imaginary, at 46i cm⁻¹, so in r²SCAN the crystal would distort, unless zero-point motion or heat holds it. The ions' response holds only at a minimum. Moving the atoms along the vibration at 46i cm⁻¹ would lower the space group to P2_12_12_1. As calculated, the static permittivity would be 40.9 along a, 74.8 along b and 18.5 along c, with a mean of 44.8.", "The lowest optical vibration's kinetic energy is 67% Li and 33% O, and the highest one's 99% O.", "By site, the lowest vibration's kinetic energy is 67% Li and 32% O1.", "The structure's symmetry forbids piezoelectricity.", "The remaining notes are on the crystal's structure and ground state.", "The crystal lies 111 meV per atom above another structure of this formula, a measured one (COD 2101846) in space group R3c."]}, "run_times": {"this_property": ["r²SCAN DFPT Γ-point phonons, permittivity and Born charges with their ground state (20 atoms, 48 k-points, 192-point k-mesh for the field's response in a reduced basis): 4.5 min on 16 vCPUs (AMD EPYC)."]}}